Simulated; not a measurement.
{"formula": "BaTeO3", "space_group": "P2_1/c", "property": "orbital make-up of the electronic states", "method": {"name": "r²SCAN, with Löwdin's projections of the states", "program": "our DFT code", "known_error": "In our tests on 61 crystals, our DFT code and VASP agreed within 0.05 eV on a centre and 1 point on a share nine times in ten, but another choice of orbitals often changes a share by 10 to 60% of itself, and typically moves a centre by 0.1 eV, or by 0.3 for an early metal's d and 0.7 for a metal's p."}, "notes": ["Our DFT code projects the states on free atoms' orbitals, made orthogonal by Löwdin's method, and our own script averages over energy, so counts and shares are approximate.", "A shell's centre is the mean energy of the middle 80% of its filled states, over all its element's atoms, and its marks are the means around their 10% and 90% points. Its count includes its share of the bonds, so a formally empty shell has one too.", "What a shell has below the lowest energy that is counted, as in the 2s bands of N, O and F, is left out, so its count can be short.", "Energies are from the valence-band top, and states are counted down to −12 eV, or −17 for Ba 5p and Te 5s. A shell may have gaps between its marks, so its centre is a mean and needn't be a level. Weight in a distant band can pull a mark far out, and the centre too.", "The shares of the highest filled and the lowest empty state are means over any states that are degenerate with them. Those within 0.3 eV can differ, since a flatter band nearby can outweigh that state.", "The rest of the states lies in shells that aren't named, such as most elements' outer s, or in no orbital, as between the atoms. Most metals' empty p shells aren't projected on, so their neighbours' counts and shares take in part of that weight.", "The empty d shell of Ba is projected on for the shares, and not for the counts.", "The d shell of Ba is wide enough to take in part of the neighbours' states, so its weight in the filled states can be too high.", "These states are calculated without spin–orbit coupling, which would split Ba 5p and Te 5p.", "The remaining notes are on the crystal's structure and ground state.", "The gap in r²SCAN is typically 20 to 30% too narrow, by our tests."], "structure": {"cell": {"a": 7.158, "b": 7.575, "c": 9.009, "beta": 126.49}, "sites": [["Ba", "4e", 0.1416, 0.1344, 0.3697], ["Te", "4e", 0.367, 0.6689, 0.6061], ["O", "4e", 0.1021, 0.6863, 0.9868], ["O", "4e", 0.228, 0.0228, 0.9471], ["O", "4e", 0.3859, 0.5958, 0.8125]], "relaxed_in": "r²SCAN", "starting_structure": "a calculated one from the Alexandria database"}, "values": {"filled_shells": {"Ba 5p": {"electrons_per_atom": 5.9, "centre_eV": -10.34, "lower_mark_eV": -10.6, "upper_mark_eV": -9.1}, "Te 5s": {"electrons_per_atom": 1.2, "centre_eV": -7.6, "lower_mark_eV": -9.6, "upper_mark_eV": -0.6}, "Te 5p": {"electrons_per_atom": 2.0, "centre_eV": -3.58, "lower_mark_eV": -4.9, "upper_mark_eV": -1.2}, "O 2p": {"electrons_per_atom": 5.1, "centre_eV": -1.82, "lower_mark_eV": -4.7, "upper_mark_eV": -0.5}}, "shares_within_0.3_eV_of_the_valence_band_top_percent": {"O 2p": 74, "Te 5p": 10, "Te 5s": 9, "Ba 5d": 3, "the rest": 5}, "shares_within_0.3_eV_of_the_conduction_band_bottom_percent": {"Te 5p": 44, "O 2p": 20, "Ba 5d": 15, "Te 5s": 1, "the rest": 21}, "shares_of_the_highest_filled_state_percent": {"O 2p": 74, "Te 5p": 9, "Te 5s": 9, "Ba 5d": 4, "the rest": 3}, "shares_of_the_lowest_empty_state_percent": {"Te 5p": 52, "O 2p": 20, "Ba 5d": 8, "the rest": 20}}, "ground_state": {"method": "r²SCAN", "program": "our DFT code", "energy_above_hull_meV_per_atom": 7, "magnetic_order": "none"}, "notes_on_the_results": {"notes": ["The highest energy at which Ba 5p holds most of the states is −10.08 eV, and the next band begins 1.30 eV above that.", "The remaining notes are on the crystal's structure and ground state.", "The crystal lies 7 meV per atom above another structure of this formula, a measured one (COD 1524714) in space group P2_1/m."]}, "run_times": {"this_property": ["Our DFT code, r²SCAN single point with density of states, 2 runs (20 atoms, 4×4×4 k-mesh, 8×8×8 k-mesh for the density of states): 32 to 67 s each on 16 vCPUs (AMD EPYC).", "Of these, the runs added for the analysis of the shells (methods run: r²SCAN) used 8.5 vCPU-minutes.", "Of these, the runs added for the analysis of the band edges (methods run: r²SCAN) used 18 vCPU-minutes.", "A calculation may also rest on runs that weren't added for it."]}}